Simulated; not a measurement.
{"formula": "Y2MnSnO6", "space_group": "R3", "property": "refractive index and optical absorption", "method": {"name": "r²SCAN+U by independent particles, moved to HSE06's gap, without excitons, local fields, phonons or spin–orbit coupling", "program": "dft", "known_error": "We have no test on magnets, and in our tests on 54 other crystals with direct gaps over 1.2 eV, it missed the refractive index measured below the gap by 3% on average."}, "notes": ["In a magnet one shift for all transitions is crude, and those within an ion's own shell, which colour many such crystals, are missing.", "The onsets share the error of HSE06's gap. In our tests on eight chalcogenides of divalent manganese, HSE06 missed the measured gap by 0.3 eV on average, and was about 1 eV too narrow in the one oxide.", "The remaining notes are on the crystal's structure and ground state.", "In our tests on oxides of divalent Mn or Ni, the gap in r²SCAN with a U was mostly too narrow, by up to 1.8 eV.", "r²SCAN+U can choose the wrong magnetic order, or give one to a crystal that really has none."], "caution": "Some of these results are doubtful; see the notes after them.", "structure": {"cell": {"a": 5.591, "c": 14.543}, "sites": [["Y", "3a", 0, 0, 0], ["Y", "3a", 0, 0, 0.4978], ["Mn", "3a", 0, 0, 0.2219], ["Sn", "3a", 0, 0, 0.7124], ["O", "9b", 0.05, 0.3446, 0.7791], ["O", "9b", 0.0592, 0.689, 0.283]], "relaxed_in": "r²SCAN+U (U = 1.7 eV on Mn)", "starting_structure": "a calculated one from the Alexandria database"}, "values": {"refractive_index_at_long_wavelengths": 1.95, "electronic_permittivity": 3.82, "refractive_index_at_589_nm": 1.99, "refractive_index_at_589_nm_by_polarisation": {"across c": 2.01, "along c": 1.96}, "birefringence_at_long_wavelengths": 0.04, "birefringence_at_589_nm": 0.042, "abbe_number": 35, "onset_of_direct_absorption_at_1_per_μm_eV": 4.27, "onset_above_band_gap_eV": 0.93, "onset_of_direct_absorption_at_10_per_μm_eV": 4.92, "direct_absorption_at_589_nm_per_μm": 0, "efficiency_of_an_ideal_solar_cell_0.5_μm_thick_by_direct_absorption_percent": 0.2}, "ground_state": {"method": "r²SCAN+U", "program": "dft", "energy_above_hull_meV_per_atom": 59, "magnetic_order": "antiferromagnetic"}, "notes_on_the_results": {"notes": ["Every transition is moved up by 0.85 eV, which makes the least direct gap 3.34 eV, as in HSE06. That is also its band gap.", "The transition across r²SCAN+U's least direct gap is forbidden or nearly so: its Kane energy 2|p|²/m is under 0.01 eV. The first transition at that point whose mean Kane energy is 1 eV or more lies 1.91 eV higher.", "Direct absorption that is under 1 per μm, but can still matter in a thick piece, begins at the least direct gap of 3.34 eV.", "Some polarisation reaches 1 per μm at 4.20 eV, and at 4.34 eV all of them do, a spread of 0.14 eV. By axis, it is first reached at 4.28 eV across c and 4.24 eV along c.", "Up to 10 eV, the mean ε₂, smoothed, has a peak of 1.1 at 5.0 eV.", "The order of its spins splits polarisations that the given structure makes alike, so the spread of the onsets is unsure, and the birefringence may owe something to that order."]}, "run_times": {"this_property": ["HSE06 single point with band energies (20 atoms, 24 k-points, bands at 1 k-point, spin-polarised): 3.8 min on 16 vCPUs (Intel Xeon).", "r²SCAN+U single point with independent-particle optics, 2 runs (20 atoms, 162 k-points, spin-polarised): 3.3 min (1 k-point for the optics, 59 empty bands) and 40 min (88 empty bands) on 16 vCPUs.", "Together these used 12 vCPU-hours."]}}